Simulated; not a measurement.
{"formula": "BaUSi2O8", "space_group": "Cmcm", "property": "surface energy and band edges", "of": {"face": "(0 1 0)", "termination": "O, with Ba at 0.38 Å beneath it as cut"}, "method": {"name": "r²SCAN on a slab, with HSE06 for the band edges that are marked so", "program": "dft", "known_error": "In our tests on ten faces, ionisation energies were on average 0.4 eV off in HSE06 and 0.8 in r²SCAN, and up to 1.1 and 1.7 too low (MgO), and seven faces' affinities 0.3 and 0.4 eV off on average, and up to 0.9 and 1.2; the surface energy is untested."}, "notes": ["The band edges are the crystal's own, and leave out the face's states in the gap.", "The cut breaks 27.5 Ba–O (3.00 to 3.23 Å) bonds per nm², for the two new faces together.", "The slab is bare and stoichiometric. A learned potential (PET-OMat) chose its cut and starting positions, from which r²SCAN relaxed it, with its middle held. A reconstruction may have been missed.", "The remaining notes are on the crystal's structure and ground state.", "Where empty 5f levels set the gap, that in r²SCAN can be far narrower than a hybrid functional's, and we haven't tested it against measurement.", "With spin–orbit coupling a gap in r²SCAN is usually too narrow, so it needn't be nearer the real one than the gap without."], "caution": "Some of these results are doubtful; see the notes after them.", "structure": {"cell": {"a": 5.693, "b": 16.42, "c": 7.656}, "sites": [["Ba", "4c", 0, 0.2901, 0.25], ["U", "4c", 0, 0.6216, 0.25], ["Si", "8f", 0, 0.0957, 0.5409], ["O", "4a", 0, 0, 0], ["O", "4c", 0, 0.5115, 0.25], ["O", "4c", 0, 0.733, 0.25], ["O", "4c", 0, 0.8935, 0.25], ["O", "16h", 0.2307, 0.1405, 0.0365]], "relaxed_in": "r²SCAN", "starting_structure": "a calculated one from the Materials Project", "slab": {"atoms": 72, "thickness_A": 24.6, "surface_cell": {"a": 5.69, "b": 7.66, "gamma": 90.0}}}, "values": {"surface_energy_J_per_m2": 0.34, "ionisation_energy_eV": 6.84, "electron_affinity_eV": 4.1, "ionisation_energy_hse06_eV": 7.74, "electron_affinity_hse06_eV": 3.12, "gap_at_face_eV": 1.9, "filled_surface_states_above_valence_top_eV": 0.67, "empty_surface_states_below_conduction_bottom_eV": 0.16, "tensile_surface_stress_averaged_over_directions_N_per_m": -1.3, "outer_atoms_move_out_from_slab_middle_A": {"O": 0.03}}, "ground_state": {"method": "r²SCAN", "program": "dft", "energy_above_hull_meV_per_atom": 6, "magnetic_order": "none"}, "notes_on_the_results": {"notes": ["The band edges in HSE06 rest on its gap for the crystal, of 4.62 eV. Spin–orbit coupling, which is left out, may narrow this gap, as it does those of UO₃'s forms by 0.4 to 1.0 eV (Wei et al., 2025). Without it, HSE06's gaps for four of those are 0.3 to 1.3 eV wider than the measured ones. A uranyl group also absorbs light from about 2.5 eV (Skrodzki et al., 2018, Sci. Rep. 8, 11629), by an excitation within the group, which a band gap leaves out.", "The surface stress isn't converged with thickness: a thinner slab gives -1.7 N/m.", "The values leave out spin–orbit coupling, which takes the crystal's gap from 2.73 to 2.48 eV, and can move both band edges."]}, "run_times": {"this_property": ["The learned potential PET-OMat, first guess at the structure, which DFT may not use (24 atoms): 8 s on 4 vCPUs (Intel Xeon).", "The learned potential PET-OMat, screening and relaxations of candidate slabs (at most 128 atoms, 13 faces): 24 min on 16 vCPUs (AMD EPYC).", "r²SCAN relaxation in a fixed cell (48 atoms, 9 k-points, cell with vacuum, 6 steps): 68 s on 4 vCPUs (AMD EPYC).", "r²SCAN relaxation in a fixed cell (72 atoms, 9 k-points, cell with vacuum, 7 steps): 34 s on 16 vCPUs (AMD EPYC).", "r²SCAN single point, 3 runs: from 27 s (24 atoms, 36 k-points) to 50 s (48 atoms, 12 k-points, cell with vacuum) on 4 vCPUs, summing to 2.0 min.", "r²SCAN single point (72 atoms, 12 k-points, cell with vacuum): 25 s on 16 vCPUs (AMD EPYC).", "r²SCAN single point with band energies (72 atoms, 12 k-points, bands at 22 k-points, cell with vacuum): 47 s on 16 vCPUs (AMD EPYC).", "r²SCAN single point with band energies (24 atoms, 36 k-points, bands at 1 k-point): 15 s on 4 vCPUs (AMD EPYC).", "HSE06 single point with band energies (24 atoms, 36 k-points, bands at 1 k-point): 2.1 min on 16 vCPUs (AMD EPYC).", "HSE06 single point (48 atoms, 6 k-points, cell with vacuum): 12 min on 16 vCPUs (AMD EPYC).", "Together these used 11 vCPU-hours."]}}